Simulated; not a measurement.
{"formula": "Ba4Sr5Ca2", "space_group": "C2/m", "property": "Bader charges", "method": {"name": "r²SCAN, with Bader's analysis of the density", "program": "our DFT code", "known_error": "In our tests on over 100 crystals, our DFT code's and VASP's mean charges of an element differed by 0.01 e in the median, and by about 0.3 e at most, in perchlorates, where our DFT code's match a calculation with all the electrons."}, "notes": ["Sites are numbered by element in the order of the structure's list, and are given only where an element's atoms differ by 0.05 e or more.", "A range is over the atoms of one site, which the magnetic order or its distortion makes unlike.", "A Bader charge is not an oxidation state: in a salt it's usually smaller, and in an alloy it also counts how the atoms share the space.", "Our own script averages the atoms' charges, and gives any maximum of the density on a bond between two like atoms of a non-metal or metalloid to those atoms.", "Electrons between the atoms, as in an electride, count as an atom's unless the density has a maximum there."], "caution": "The crystal's structure or ground state is in some doubt; see the notes after the results.", "structure": {"cell": {"a": 29.381, "b": 4.107, "c": 10.566, "beta": 94.03}, "sites": [["Ba", "4i", 0.226, 0, 0.82], ["Ba", "4i", 0.459, 0, 0.6436], ["Sr", "2a", 0, 0, 0], ["Sr", "4i", 0.3192, 0, 0.5348], ["Sr", "4i", 0.3702, 0, 0.9425], ["Ca", "4i", 0.0892, 0, 0.7073]], "relaxed_in": "r²SCAN", "starting_structure": "a calculated one from the Alexandria database"}, "values": {"mean_charges_e": {"Ba": 0.25, "Sr": 0.1, "Ca": -0.75}, "charges_of_unlike_sites_e": {"Ba1": 0.18, "Ba2": {"from": 0.3, "to": 0.36}, "Sr1": 0.41, "Sr2": {"from": 0.05, "to": 0.14}, "Sr3": {"from": -0.1, "to": -0.01}}, "mean_basin_volumes_Å3": {"Ba": 55.3, "Sr": 56.0, "Ca": 67.2}}, "ground_state": {"method": "r²SCAN", "program": "our DFT code", "energy_above_hull_meV_per_atom": 58, "magnetic_order": "antiferromagnetic"}, "notes_on_the_results": {"notes": ["The remaining notes are on the crystal's structure and ground state.", "DFT often gives a metal weak moments that the real one lacks, so this one's may not be real.", "In its magnetic order, a distortion shifts atoms by up to 0.04 Å, which is averaged out in the structure that is given."]}, "run_times": {"this_property": ["Our DFT code, r²SCAN single point with Bader charges, with its SCF unconverged (44 atoms, 45 k-points, spin-polarised): 36 min on 16 vCPUs (AMD EPYC).", "Our DFT code, r²SCAN single point with Bader charges (44 atoms, 45 k-points, spin-polarised): 78 min on 32 vCPUs (AMD EPYC).", "Together these used 51 vCPU-hours."]}}